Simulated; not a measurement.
{"formula": "Li3VO4·6H2O", "space_group": "R3", "property": "infrared spectrum", "method": {"name": "r²SCAN, from the harmonic vibrations at Γ and the Born charges", "program": "dft", "known_error": "In our tests of r²SCAN on 200 measured infrared and Raman lines of 41 crystals, half of the frequencies were within 1.6% and nine in ten within 7%, soft ones worst, but no intensity was compared with a measurement."}, "notes": ["By symmetry, the optical modes are 25A + 25E, seen in both Raman and infrared spectra.", "Only a few kinds of bond are examined in naming a mode's motion, so it may also stretch others.", "The lines are at their harmonic, transverse frequencies. Stability away from Γ wasn't calculated. Intensities are areas, averaged over directions and for a mole of the formula as it's written. A relative one has the largest as 100. Brackets give the direction of the field that is absorbed. Only the main shares of the kinetic energy are given.", "Harmonic stretches of bonds to H lie several per cent above the real ones.", "The remaining notes are on the crystal's structure and ground state.", "In a chromate or an alkali metal's vanadate, the gap in r²SCAN can be too wide, as four were by 15 to 23% in our tests."], "structure": {"cell": {"a": 9.581, "c": 8.663}, "sites": [["Li", "9b", 0.0385, 0.8146, 0], ["V", "3a", 0, 0, 0.564], ["O", "3a", 0, 0, 0.3662], ["O", "9b", 0.0102, 0.7609, 0.2242], ["O", "9b", 0.1646, 0.4624, 0.6022], ["O", "9b", 0.1822, 0.0344, 0.6323], ["H", "9b", 0.0017, 0.8491, 0.2767], ["H", "9b", 0.0854, 0.3462, 0.618], ["H", "9b", 0.1191, 0.781, 0.2553], ["H", "9b", 0.1726, 0.4724, 0.4873]], "relaxed_in": "r²SCAN", "starting_structure": "a calculated one from the Materials Project"}, "values": {"infrared_active_lines": 50, "strongest_line_cm-1": 3047, "its_intensity_km_per_mol": 8465, "total_intensity_km_per_mol": 39872, "highest_polar_longitudinal_frequency_cm-1": 3259, "lines": [{"frequency_cm-1": 104, "symmetry": "E (⊥ c)", "relative_intensity": 0, "raman_active": true, "kinetic_energy": "O 87%"}, {"frequency_cm-1": 117, "symmetry": "A (∥ c)", "relative_intensity": 0, "raman_active": true, "kinetic_energy": "O 89%"}, {"frequency_cm-1": 144, "symmetry": "E (⊥ c)", "relative_intensity": 2, "raman_active": true, "kinetic_energy": "O 70%"}, {"frequency_cm-1": 154, "symmetry": "A (∥ c)", "relative_intensity": 1, "raman_active": true, "kinetic_energy": "O 71%", "motion": "shifts H₂O groups"}, {"frequency_cm-1": 156, "symmetry": "A (∥ c)", "relative_intensity": 0, "raman_active": true, "kinetic_energy": "O 73%, Li 21%", "motion": "shifts H₂O groups"}, {"frequency_cm-1": 192, "symmetry": "E (⊥ c)", "relative_intensity": 0, "raman_active": true, "kinetic_energy": "O 71%, Li 17%", "motion": "shifts H₂O groups"}, {"frequency_cm-1": 212, "symmetry": "E (⊥ c)", "relative_intensity": 0, "raman_active": true, "kinetic_energy": "O 86%", "motion": "shifts H₂O groups"}, {"frequency_cm-1": 230, "symmetry": "A (∥ c)", "relative_intensity": 0, "raman_active": true, "kinetic_energy": "O 79%", "motion": "shifts H₂O groups"}, {"frequency_cm-1": 241, "symmetry": "E (⊥ c)", "relative_intensity": 3, "raman_active": true, "kinetic_energy": "O 76%", "motion": "shifts H₂O groups"}, {"frequency_cm-1": 261, "symmetry": "A (∥ c)", "relative_intensity": 2, "raman_active": true, "kinetic_energy": "O 77%", "motion": "shifts H₂O groups"}, {"frequency_cm-1": 270, "symmetry": "E (⊥ c)", "relative_intensity": 1, "raman_active": true, "kinetic_energy": "O 87%", "motion": "shifts H₂O groups"}, {"frequency_cm-1": 285, "symmetry": "A (∥ c)", "relative_intensity": 0, "raman_active": true, "kinetic_energy": "O 90%", "motion": "shifts H₂O groups"}, {"frequency_cm-1": 287, "symmetry": "E (⊥ c)", "relative_intensity": 2, "raman_active": true, "kinetic_energy": "O 84%", "motion": "shifts H₂O groups"}, {"frequency_cm-1": 289, "symmetry": "A (∥ c)", "relative_intensity": 0, "raman_active": true, "kinetic_energy": "O 85%", "motion": "shifts H₂O groups"}, {"frequency_cm-1": 359, "symmetry": "E (⊥ c)", "relative_intensity": 0, "raman_active": true, "kinetic_energy": "O 79%"}, {"frequency_cm-1": 368, "symmetry": "A (∥ c)", "relative_intensity": 0, "raman_active": true, "kinetic_energy": "O 83%"}, {"frequency_cm-1": 368, "symmetry": "E (⊥ c)", "relative_intensity": 2, "raman_active": true, "kinetic_energy": "O 82%"}, {"frequency_cm-1": 411, "symmetry": "A (∥ c)", "relative_intensity": 2, "raman_active": true, "kinetic_energy": "Li 77%, O 22%"}, {"frequency_cm-1": 421, "symmetry": "A (∥ c)", "relative_intensity": 0, "raman_active": true, "kinetic_energy": "Li 76%, O 23%"}, {"frequency_cm-1": 425, "symmetry": "E (⊥ c)", "relative_intensity": 3, "raman_active": true, "kinetic_energy": "Li 70%, O 28%"}, {"frequency_cm-1": 454, "symmetry": "E (⊥ c)", "relative_intensity": 4, "raman_active": true, "kinetic_energy": "Li 69%, O 28%"}, {"frequency_cm-1": 480, "symmetry": "E (⊥ c)", "relative_intensity": 0, "raman_active": true, "kinetic_energy": "Li 59%, O 36%"}, {"frequency_cm-1": 484, "symmetry": "A (∥ c)", "relative_intensity": 2, "raman_active": true, "kinetic_energy": "Li 70%, O 24%"}, {"frequency_cm-1": 723, "symmetry": "E (⊥ c)", "relative_intensity": 2, "raman_active": true, "kinetic_energy": "H 82%", "motion": "turns H₂O groups"}, {"frequency_cm-1": 725, "symmetry": "A (∥ c)", "relative_intensity": 3, "raman_active": true, "kinetic_energy": "H 84%", "motion": "turns H₂O groups"}, {"frequency_cm-1": 758, "symmetry": "E (⊥ c)", "relative_intensity": 5, "raman_active": true, "kinetic_energy": "H 78%", "motion": "turns H₂O groups"}, {"frequency_cm-1": 774, "symmetry": "A (∥ c)", "relative_intensity": 10, "raman_active": true, "kinetic_energy": "H 56%, O 34%", "motion": "turns H₂O groups"}, {"frequency_cm-1": 798, "symmetry": "E (⊥ c)", "relative_intensity": 33, "raman_active": true, "kinetic_energy": "O 45%, H 34%, V 21%", "motion": "stretches V–O"}, {"frequency_cm-1": 806, "symmetry": "A (∥ c)", "relative_intensity": 4, "raman_active": true, "kinetic_energy": "O 38%, H 36%, V 24%", "motion": "stretches V–O"}, {"frequency_cm-1": 848, "symmetry": "A (∥ c)", "relative_intensity": 0, "raman_active": true, "kinetic_energy": "O 76%, H 24%", "motion": "stretches V–O"}, {"frequency_cm-1": 900, "symmetry": "A (∥ c)", "relative_intensity": 0, "raman_active": true, "kinetic_energy": "H 94%", "motion": "turns H₂O groups"}, {"frequency_cm-1": 901, "symmetry": "E (⊥ c)", "relative_intensity": 1, "raman_active": true, "kinetic_energy": "H 97%", "motion": "turns H₂O groups"}, {"frequency_cm-1": 930, "symmetry": "A (∥ c)", "relative_intensity": 2, "raman_active": true, "kinetic_energy": "H 95%", "motion": "turns H₂O groups"}, {"frequency_cm-1": 932, "symmetry": "E (⊥ c)", "relative_intensity": 0, "raman_active": true, "kinetic_energy": "H 98%", "motion": "turns H₂O groups"}, {"frequency_cm-1": 989, "symmetry": "E (⊥ c)", "relative_intensity": 3, "raman_active": true, "kinetic_energy": "H 93%", "motion": "turns H₂O groups"}, {"frequency_cm-1": 1005, "symmetry": "A (∥ c)", "relative_intensity": 0, "raman_active": true, "kinetic_energy": "H 95%", "motion": "turns H₂O groups"}, {"frequency_cm-1": 1012, "symmetry": "E (⊥ c)", "relative_intensity": 6, "raman_active": true, "kinetic_energy": "H 93%", "motion": "turns H₂O groups"}, {"frequency_cm-1": 1029, "symmetry": "A (∥ c)", "relative_intensity": 4, "raman_active": true, "kinetic_energy": "H 91%", "motion": "turns H₂O groups"}, {"frequency_cm-1": 1663, "symmetry": "A (∥ c)", "relative_intensity": 2, "raman_active": true, "kinetic_energy": "H 94%", "motion": "bends H₂O groups"}, {"frequency_cm-1": 1682, "symmetry": "E (⊥ c)", "relative_intensity": 2, "raman_active": true, "kinetic_energy": "H 94%", "motion": "bends H₂O groups"}, {"frequency_cm-1": 1682, "symmetry": "A (∥ c)", "relative_intensity": 0, "raman_active": true, "kinetic_energy": "H 94%", "motion": "bends H₂O groups"}, {"frequency_cm-1": 1704, "symmetry": "E (⊥ c)", "relative_intensity": 4, "raman_active": true, "kinetic_energy": "H 94%", "motion": "bends H₂O groups"}, {"frequency_cm-1": 3000, "symmetry": "E (⊥ c)", "relative_intensity": 60, "raman_active": true, "kinetic_energy": "H 92%", "motion": "stretches O–H antisymmetrically"}, {"frequency_cm-1": 3010, "symmetry": "A (∥ c)", "relative_intensity": 56, "raman_active": true, "kinetic_energy": "H 92%", "motion": "stretches O–H antisymmetrically"}, {"frequency_cm-1": 3041, "symmetry": "A (∥ c)", "relative_intensity": 19, "raman_active": true, "kinetic_energy": "H 92%", "motion": "stretches O–H antisymmetrically"}, {"frequency_cm-1": 3047, "symmetry": "E (⊥ c)", "relative_intensity": 100, "raman_active": true, "kinetic_energy": "H 93%", "motion": "stretches O–H"}, {"frequency_cm-1": 3091, "symmetry": "E (⊥ c)", "relative_intensity": 19, "raman_active": true, "kinetic_energy": "H 96%", "motion": "stretches O–H symmetrically"}, {"frequency_cm-1": 3126, "symmetry": "A (∥ c)", "relative_intensity": 36, "raman_active": true, "kinetic_energy": "H 95%", "motion": "stretches O–H"}, {"frequency_cm-1": 3143, "symmetry": "E (⊥ c)", "relative_intensity": 71, "raman_active": true, "kinetic_energy": "H 95%", "motion": "stretches O–H"}, {"frequency_cm-1": 3258, "symmetry": "A (∥ c)", "relative_intensity": 0, "raman_active": true, "kinetic_energy": "H 96%", "motion": "stretches O–H symmetrically"}]}, "ground_state": {"method": "r²SCAN", "program": "dft", "energy_above_hull_meV_per_atom": 5, "magnetic_order": "none"}, "notes_on_the_results": {"notes": ["The Born charges, as means over directions and each element's atoms, are 1.01 for Li, 3.31 for V, −1.49 for O and 0.71 for H. A line's dipole needn't follow from the mean Born charges, since their principal values run from −3.23 to −0.87 for O and from 0.16 to 1.67 for H."]}, "run_times": {"this_property": ["r²SCAN DFPT Γ-point phonons, permittivity and Born charges with their ground state (26 atoms, 54 k-points, further k-points of its own for the field's response): 21 s on 16 vCPUs (AMD EPYC)."]}}